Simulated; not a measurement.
{"formula": "Nb2W3Mo", "space_group": "Imma", "property": "electric field gradients and quadrupole couplings", "method": {"name": "r²SCAN", "program": "dft", "known_error": "In our tests on 74 crystals, 83 quadrupole couplings of various elements lay typically 10% from the measured ones, and within 25% four times in five, though small ones can be far off."}, "notes": ["Spin–orbit coupling is left out, which can move the gradients at and beside W. In our tests it moved some heavy elements' by next to nothing, and Bi's in Bi₂Se₃ by over half."], "caution": "Some of these results are doubtful; see the notes after them.", "values": {"sites": null}, "structure": {"cell": {"a": 4.532, "b": 6.411, "c": 13.596}, "sites": [["Nb", "4e", 0, 0.25, 0.1666], ["Nb", "4e", 0, 0.25, 0.5004], ["W", "4a", 0, 0, 0], ["W", "8h", 0, 0.0046, 0.6681], ["Mo", "4e", 0, 0.25, 0.8328]], "relaxed_in": "r²SCAN", "starting_structure": "a calculated one from the Alexandria database"}, "ground_state": {"method": "r²SCAN", "program": "dft", "energy_above_hull_meV_per_atom": 39, "magnetic_order": "none"}, "notes_on_the_results": {"notes": ["The gradients are for atoms at rest. Vzz is the tensor's principal value of largest size, in 10²¹ V/m², and η its asymmetry. C_Q is the size of eQVzz/h, for ⁹³Nb, which has spin 9/2 and Q = −320 mb (Stone, IAEA, INDC(NDS)-0833, 2021). A site's number counts its element's sites in the structure's order. None is given as a value, since a gradient at Nb didn't settle.", "At Nb1, Vzz = +1.75 along b and η = 0.38, so ⁹³Nb has C_Q = 13.5 MHz and its highest NQR line at 2.23 MHz. A coarser mesh of k-points changes it by 7%.", "The gradient at Nb2 didn't settle, since its Vzz of about −0.33 changes by 0.10 on a coarser mesh of k-points.", "By Löwdin's projections, Nb1's d orbitals hold 4.38 electrons, and dxy + dx²−y² − (dxz + dyz)/2 − dz² is +0.01, with z along the axis of Vzz. These counts move charge from anions to cations, so they compare only between sites with like neighbours, and to about 0.03 electron. A positive imbalance makes Vzz more positive, but uneven p orbitals, which aren't counted, often outweigh it.", "Vzz at other sites: W1 −3.67, W2 +2.15, Mo −1.03.", "At another element's site that isn't called unsure, a coarser mesh of k-points may change the gradient by up to a quarter, or by 0.04 × 10²¹ V/m² where it is small."]}, "run_times": {"this_property": ["r²SCAN single point with electric field gradients, 2 runs (12 atoms): 9 s (960 k-points) and 14 s (480 k-points) on 16 vCPUs (AMD EPYC).", "r²SCAN single point (12 atoms, 480 k-points): 13 s on 16 vCPUs (AMD EPYC).", "Together these used 9.6 vCPU-minutes."]}}